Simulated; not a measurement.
{"formula": "Zr3Fe2Cu", "space_group": "P4/mmm", "property": "relaxed structure and formation energy", "method": {"name": "r²SCAN", "program": "dft", "known_error": "On magnetic metals in our tests, it missed measured formation enthalpies by 0.08 eV per atom and volumes by 2% on average. Its competing phases and elements may have used any of our builds. Put on one zero, their energies agreed within 0.13 meV per atom in nine of ten, but about one magnetic run in fifty ended in another state."}, "notes": ["A learned potential took the relaxation's first steps, and DFT finished it. No distortion of lower symmetry was looked for, except any that an order of spins or orbitals brings, so the crystal may be unstable against one.", "The hull is built from a list of measured and predicted phases of these elements, in the same method. Most of those were relaxed by a learned potential and then loosely by DFT, which in a few left the potential's cell as it was.", "In our tests the cohesive energies of 22 transition metals missed by 0.4 eV per atom on average, and a compound carries its elements' errors in proportion.", "The states at the Fermi level are averaged over about 0.1 eV.", "A label such as Zr1 counts that element's sites, in the structure's order.", "The formation energy is relative to ω-Zr (lower in r²SCAN than its usual form), ferromagnetic bcc Fe and fcc Cu.", "Our list of phases has no other structure of this formula, so none was compared.", "r²SCAN puts the magnetic metals Cr, Fe and Co too low in energy beside many of their compounds, so one that has been made can seem unstable, most of all where that element is among its competing phases. In our tests, the formation energies of CoSb, Co₂P, Zr₂Co, HfCo₂, FeGe, FeSi and Cr₃Si lay about 0.1 to 0.2 eV per atom above measured ones, but those of Pt's alloys with Cr or Fe (CrPt₃, FePt, FePt₃ and Fe₃Pt) lay about as far below.", "r²SCAN can give a metal moments that are too large, or that the real one lacks, and can choose the wrong order."], "values": {"formation_energy_eV_per_atom": -0.072, "energy_above_hull_meV_per_atom": 92, "cohesive_energy_eV_per_atom": 5.12, "band_gap_eV": 0.0, "states_at_fermi_level_per_eV_per_atom": 0.81, "unenhanced_sommerfeld_coefficient_mJ_per_K2_per_mol_of_atoms": 1.91, "density_g_per_cm3": 7.38, "volume_Å3_per_atom": 16.82, "magnetic_order": "antiferromagnetic", "kind_of_order_is_decided_in_this_method": true, "net_moment_μB_per_formula_unit": 0.0, "dimensions_of_bonding": 3, "is_polar": false, "nearest_neighbours_Å": {"Zr–Fe": 2.74, "Zr–Cu": 2.84}, "neighbours": {"Zr1": "8 Fe at 2.81 Å and 6 Zr (2 at 3.16 and 4 at 3.22 Å)", "Zr2": "4 Fe at 2.74 Å, 4 Cu at 2.84 Å and 6 Zr (1 at 3.16, 4 at 3.22 and 1 at 3.40 Å)", "Fe": "8 Zr (4 at 2.74 and 4 at 2.81 Å), 1 Cu at 3.22 Å and 5 Fe (4 at 3.22 and 1 at 3.28 Å)", "Cu": "8 Zr at 2.84 Å, 2 Fe at 3.22 Å and 4 Cu at 3.22 Å"}, "lowest_mixture_of_other_formulas": [{"formula": "Zr2Cu", "space_group": "I4/mmm", "share_of_atoms": 0.5, "formation_energy_eV_per_atom": -0.128, "structure_is_from": "the Materials Project"}, {"formula": "ZrFe2", "space_group": "Fd-3m", "share_of_atoms": 0.5, "formation_energy_eV_per_atom": -0.199, "structure_is_from": "the Materials Project"}], "energy_above_that_mixture_meV_per_atom": 92}, "structure": {"cell": {"a": 3.223, "c": 9.715}, "sites": [["Zr", "1a", 0, 0, 0], ["Zr", "2g", 0, 0, 0.3249], ["Fe", "2h", 0.5, 0.5, 0.169], ["Cu", "1d", 0.5, 0.5, 0.5]], "relaxed_in": "r²SCAN", "before_relaxation": {"source": "a calculated one from the Alexandria database", "space_group": "P4/mmm", "cell": {"a": 3.189, "c": 9.794}, "sites": [["Zr", "1a", 0, 0, 0], ["Zr", "2g", 0, 0, 0.3228], ["Fe", "2h", 0.5, 0.5, 0.1637], ["Cu", "1d", 0.5, 0.5, 0.5]]}}, "run_times": {"relaxation_and_ground_state": ["The learned potential PET-OMat, first guess at the structure, which DFT may not use (6 atoms): 10 s on 4 vCPUs (AMD EPYC).", "r²SCAN single point, 3 runs (6 atoms, spin-polarised): from 24 s (100 k-points) to 46 s (324 k-points, light settings) on 4 vCPUs (Intel Xeon), summing to 1.9 min.", "r²SCAN relaxation, 4 runs (spin-polarised): from 8 s (6 atoms, 392 k-points, 6 steps) to 55 s (12 atoms, 432 k-points, 4 steps) on 16 vCPUs, summing to 1.9 min.", "r²SCAN single point, 21 runs: from 10 s (6 atoms, 324 k-points, light settings) to 60 s (12 atoms, 200 k-points, spin-polarised, light settings) on 4 vCPUs (Intel Xeon), summing to 13 min.", "r²SCAN single point, 2 runs (12 atoms, spin-polarised): 26 s (432 k-points) and 30 s (484 k-points) on 16 vCPUs.", "r²SCAN single point with band energies (12 atoms, 484 k-points, bands at 126 k-points, spin-polarised): 30 s on 16 vCPUs (Intel Xeon).", "Together these used 1.9 vCPU-hours."]}}